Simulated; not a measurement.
{"formula": "KRhTe2", "space_group": "R-3m", "property": "relaxed structure and formation energy", "method": {"name": "r²SCAN+rVV10", "program": "dft"}, "notes": ["A learned potential took the relaxation's first steps, and DFT finished it. No distortion of lower symmetry was looked for, except any that an order of spins or orbitals brings, so the crystal may be unstable against one.", "The values with spin–orbit coupling rest on a further run, with no atom moved. All the others leave it out.", "The hull is built from a list of measured and predicted phases of these elements, in the same method. Most of those were relaxed by a learned potential and then loosely by DFT, which in a few left the potential's cell as it was.", "In our tests the cohesive energies of 22 transition metals missed by 0.4 eV per atom on average, and a compound carries its elements' errors in proportion.", "The formation energy is relative to bcc K, fcc Rh and trigonal Te.", "Without spin–orbit coupling, a narrow gap in r²SCAN+rVV10 of a compound of Sb, Te, Hg or Tl can be too wide as well as too narrow.", "With spin–orbit coupling a gap in r²SCAN+rVV10 is usually too narrow, so it needn't be nearer the real one than the gap without."], "values": {"formation_energy_eV_per_atom": -0.726, "energy_above_hull_meV_per_atom": 21, "cohesive_energy_eV_per_atom": 3.66, "band_gap_eV": 0.73, "gap_is_direct": false, "least_direct_gap_eV": 0.96, "density_g_per_cm3": 5.97, "volume_Å3_per_atom": 27.62, "magnetic_order": "none", "formation_energy_with_spin_orbit_eV_per_atom": -0.717, "band_gap_with_spin_orbit_eV": 0.4, "least_direct_gap_with_spin_orbit_eV": 0.83, "dimensions_of_bonding": 3, "is_polar": false, "nearest_neighbours_Å": {"Rh–Te": 2.69, "K–Te": 3.45}, "neighbours": {"K": "6 Te at 3.45 Å", "Rh": "6 Te at 2.69 Å [RhTe₆ octahedron, angles 81 to 99°]", "Te": "3 Rh at 2.69 Å and 3 K at 3.45 Å"}, "lowest_mixture_of_other_formulas": [{"formula": "KRh4Te8", "space_group": "C2/m", "share_of_atoms": 0.382, "formation_energy_eV_per_atom": -0.586, "structure_is_from": "our own calculations"}, {"formula": "K5Te3", "space_group": "I4/m", "share_of_atoms": 0.353, "formation_energy_eV_per_atom": -1.177, "structure_is_from": "the Materials Project"}, {"formula": "RhTe", "space_group": "P2_1/c", "share_of_atoms": 0.265, "formation_energy_eV_per_atom": -0.406, "structure_is_by_analogy": true}], "energy_above_that_mixture_meV_per_atom": 21}, "structure": {"cell": {"a": 4.088, "c": 22.895}, "sites": [["K", "3a", 0, 0, 0], ["Rh", "3b", 0, 0, 0.5], ["Te", "6c", 0, 0, 0.2233]], "relaxed_in": "r²SCAN+rVV10", "before_relaxation": {"source": "a calculated one from the Alexandria database", "space_group": "R-3m", "cell": {"a": 4.147, "c": 23.122}, "sites": [["K", "3a", 0, 0, 0], ["Rh", "3b", 0, 0, 0.5], ["Te", "6c", 0, 0, 0.222]]}}, "notes_on_the_results": {"notes": ["Through its 6 Te, Rh shares edges with 6 Rh. That count leaves out K.", "Another structure of this formula, one from Alexandria in space group P-3m1, lies 16 meV per atom below the crystal. That structure has a formation energy of −0.742 eV per atom and 27.7 Å³ per atom, and is listed with 4 atoms in its primitive cell. On its own mesh of k-points, that structure's gap is 0.8 eV in r²SCAN+rVV10 (a full calculation, which looks between those k-points, may find it up to 1 eV narrower, or closed).", "No moments survive from a start with parallel spins.", "The band gap is indirect, from Γ to a point near k = (0.26, 0, 0.84). The least direct gap lies at a point near k = (0.23, 0, 0.73). Here k is in the reciprocal axes of the conventional cell."], "on_the_method": {"known_error": "On compounds with a large volume per atom in our tests, it missed measured formation enthalpies by 0.06 eV per atom and volumes by 1.7% on average. Its competing phases and elements may have used any of our builds. Put on one zero, their energies agreed within 0.13 meV per atom in nine of ten, but about one magnetic run in fifty ended in another state."}}, "run_times": {"relaxation_and_ground_state": ["The learned potential PET-MAD, first guess at the structure, which DFT may not use (4 atoms): 13 s on 4 vCPUs (AMD EPYC).", "r²SCAN+rVV10 single point, 3 runs (4 atoms): from 5 s (108 k-points) to 11 s (100 k-points, spin-polarised) on 4 vCPUs (Intel Xeon), summing to 23 s.", "r²SCAN+rVV10 relaxation (4 atoms, 196 k-points, 5 steps): 13 s on 4 vCPUs (Intel Xeon).", "r²SCAN+rVV10 single point with band energies, 2 runs (4 atoms, 242 k-points): 7 s (bands at 16 k-points) and 13 s (bands at 151 k-points) on 4 vCPUs (Intel Xeon).", "r²SCAN+rVV10+SOC single point with band energies (4 atoms, 108 k-points, bands at 12 k-points): 12 s on 4 vCPUs (Intel Xeon).", "r²SCAN+rVV10+SOC single point with band energies (4 atoms, 108 k-points, with a search for the band edges over many further k-points): 7 s on 16 vCPUs (Intel Xeon).", "Together these used 7.3 vCPU-minutes."]}}